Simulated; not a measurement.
{"what": "Decomposition of CH3N(CH3)CH2CH2NCH2 in the gas", "formula": "C5H12N2", "about": "The first step by which one uncharged molecule falls into two, in the gas, which competes with atomic layer deposition. Routes of several steps, chains of radicals, reactions between molecules and those on surfaces weren't searched, and any of them can be far faster. The molecule is a precursor, a co-reactant or a possible by-product of a cycle that deposits a conductor, and may never have been made. Formulas show which atoms are joined, and no multiple bonds.", "method": {"program": "The DFT code, in Gaussian basis sets, with all electrons and scalar relativity (X2C), but for the values that are marked as in plane waves.", "search": "The learned potential OrbMol-v2 searched each species' shapes, conformers and spins. It also ranked the breaking of every bond outside a ring, and the usual eliminations, in which an atom or group moves through a ring of up to six to another that then leaves. It sought the saddles of up to six with low products. DFT followed the loss of each ligand from a metal, and what the potential found likeliest of the rest. Retro-ene steps, those that break two bonds of a ring, and most within one alkyl group weren't searched.", "structures": "The lowest few forms of each low spin, and the saddles, were relaxed in PBE0-D3(BJ), which also gave the harmonic vibrations. That used x2c-TZVPPall on C and H, and the energies' basis on other atoms.", "energies": "Single points on those structures, each with a search for lower electronic states, in x2c-TZVPPall (quadruple zeta from K on) with added diffuse functions, and with no counterpoise correction. Open shells are unrestricted, and so is a singlet where that lowers it. Each species has the spin that is lowest in ωB97M-V, which is the main method, and a saddle has the molecule's. ωB97M(2) is a double hybrid, which can fail badly for a partly filled d shell.", "CCSD(T)": "On restricted Hartree–Fock orbitals, in x2c-TZVPPall, plus MP2's change on going to x2c-QZVPPall with added diffuse functions. Hf to Hg instead have cc-pwCVTZ-PP and cc-pwCVQZ-PP, with core potentials. The valence is correlated, with any shells just under it. It isn't extrapolated to a complete basis.", "plane_waves": "Four functionals that are used on metals' surfaces are shown for comparison, and enter no rate. They are PAW single points on the same structures and spins, with 10 Å or more between periodic images, and cutoffs centred on 510 or 570 eV. RPBE has no dispersion, and optB88-vdW is close kin to rev-vdW-DF2, so their agreement shows little.", "thermal_terms": "An ideal gas of rigid rotors with unscaled harmonic vibrations, in one conformer. The entropy of modes under about 100 cm⁻¹ is damped by Grimme's formula. All the methods share these terms, and the spin–orbit shift.", "charges_and_bond_orders": "Intrinsic charges come from the DFT code's own form of intrinsic atomic orbitals, and bond orders are Wiberg–Mayer indices in similar orbitals.", "rates": "A channel with a saddle has transition-state theory's rate, with no tunnelling. One without is a rough ceiling, as no path was calculated: the equilibrium constant, times the rate at which its products would rejoin at every collision of hard spheres 5 Å across. That ceiling and kT/h cap every channel. A barrier to rejoining, a change of spin or the need to line up can make the real rate lower by powers of ten. Each is then slowed to 100 Pa of N2 by Lindemann and Hinshelwood's formula, with strong collisions and harmonic states. They're forward rates alone, and an error of 10 kJ/mol changes one 8-fold at 300 °C. The shared entropies' error can be tenfold too, and isn't in the spread."}, "check_against_measurements": "On 36 measured main-group bond enthalpies (nearly all to H, halogens or alkyls, and none of them to Ga or In), ωB97M-V is off by a mean of 10 kJ/mol (3.1%), and passes the marks that were set beforehand. A check on 9 measured activation energies (of β-hydride elimination from alkyls of B, Al and Ga, and of the decay of SiH4, Si2H6 and GeH4) missed its marks, as only 5 gave a saddle in PBE0. With ωB97M-V added for such saddles, 9 of the same cases give one, and ωB97M-V is off by a mean of 10 kJ/mol (6.3%), and most on Si2H6, whose saddle lies under its products. Its changes between like molecules are 83% off, and too few are clear for a verdict. Those had too few cases like this molecule's fastest channel to check it. Against 5 measured rates of silanes' and aluminium alkyls' eliminations at high pressure, the rates were off by a mean factor of 18.1 in ωB97M-V, 19.8 in PBE0-D3(BJ) and 86.0 in r²SCAN-D4. As free-energy barriers, in ωB97M-V, 8 differences between them of over 0.2 eV (0.68 on average) were 29% off, and 100% had the right sign. So ωB97M-V missed our pass mark (tenfold, with differences under 50% off and 85% right in sign). No transition metal's rate was checked, nor the slowing at low pressure.", "searched": {"starts_of_the_molecule": 32, "channels_ranked_by_the_learned_potential": 11, "saddles_sought": 2, "saddles_that_it_found": 1}, "doubts": ["A molecule with a ring or a multiple bond often falls apart fastest by a shift of hydrogen, a retro-ene step or its ring's opening, which the total lacks.", "Some of these results are doubtful; see the notes after them."], "channels": [{"reaction": "CH3N(CH3)CH2CH2NCH2 → CH3N(CH2)CH3 + CH2NCH2", "how": "a covalent bond breaks", "products_less_the_molecule": {"enthalpy_at_298_K_kJ_per_mol": {"ωB97M-V": 280.8, "PBE0-D3(BJ)": 263.7, "r²SCAN-D4": 240.2, "ωB97M(2)": 291.6, "CCSD(T)": 287.0}, "agreement": "They agree on its sign, and span 51 kJ/mol, or 18% of ωB97M-V's.", "the_same_in_plane_waves": {"rev-vdW-DF2": 259.4, "r²SCAN+rVV10": 242.5, "optB88-vdW": 254.7, "RPBE": 218.8}, "PBE0-D3(BJ)_entropy_at_298_K_and_1_bar_J_per_mol_K": 184}, "ceiling_on_the_forward_rate_at_300_°C": {"log10_per_s_in_100_Pa_of_N2": {"ωB97M-V": -5.8, "PBE0-D3(BJ)": -4.2, "r²SCAN-D4": -2.1, "ωB97M(2)": -6.7, "CCSD(T)": -6.3}, "in_ωB97M-V": {"at_high_pressure": {"log10_per_s": -5.8, "Arrhenius_energy_kJ_per_mol": 285, "log10_of_the_prefactor_per_s": 20.2}, "log10_of_the_share_of_10_Pa_of_this_reactant_that_this_step_alone_would_split_at_equilibrium": -5.8}}}, {"reaction": "CH3N(CH3)CH2CH2NCH2 → CH3N(CH3)CH2CH2 + CH2N", "how": "a covalent bond breaks", "products_less_the_molecule": {"enthalpy_at_298_K_kJ_per_mol": {"ωB97M-V": 303.1, "PBE0-D3(BJ)": 294.1, "r²SCAN-D4": 269.7, "ωB97M(2)": 309.4, "CCSD(T)": 302.3}, "agreement": "They agree on its sign, and span 40 kJ/mol, or 13% of ωB97M-V's.", "the_same_in_plane_waves": {"rev-vdW-DF2": 300.6, "r²SCAN+rVV10": 272.0, "optB88-vdW": 292.5, "RPBE": 258.6}, "PBE0-D3(BJ)_entropy_at_298_K_and_1_bar_J_per_mol_K": 187}, "ceiling_on_the_forward_rate_at_300_°C": {"log10_per_s_in_100_Pa_of_N2": {"ωB97M-V": -7.6, "PBE0-D3(BJ)": -6.8, "r²SCAN-D4": -4.6, "ωB97M(2)": -8.2, "CCSD(T)": -7.6}, "in_ωB97M-V": {"at_high_pressure": {"log10_per_s": -7.6, "Arrhenius_energy_kJ_per_mol": 307, "log10_of_the_prefactor_per_s": 20.4}, "log10_of_the_share_of_10_Pa_of_this_reactant_that_this_step_alone_would_split_at_equilibrium": -6.8}}}, {"reaction": "CH3N(CH3)CH2CH2NCH2 → HN(CH3)2 + CH2CHNCH2", "how": "H moves from C to N through a ring of 4 atoms, and the bond between that N and C breaks", "products_less_the_molecule": {"enthalpy_at_298_K_kJ_per_mol": {"ωB97M-V": 65.6, "PBE0-D3(BJ)": 69.9, "r²SCAN-D4": 60.6, "ωB97M(2)": 67.9, "CCSD(T)": 63.1}, "agreement": "They agree on its sign, and span 9 kJ/mol, or 14% of ωB97M-V's.", "the_same_in_plane_waves": {"rev-vdW-DF2": 59.0, "r²SCAN+rVV10": 64.1, "optB88-vdW": 56.6, "RPBE": 19.2}, "PBE0-D3(BJ)_entropy_at_298_K_and_1_bar_J_per_mol_K": 174}, "saddle": {"notes": "It's the lowest of 32 tries with the learned potential, refined in PBE0-D3(BJ). Only the potential's own saddle, which lies close by, was followed downhill to both sides.", "over_the_molecule": {"enthalpy_at_298_K_kJ_per_mol": {"ωB97M-V": 227.6, "PBE0-D3(BJ)": 210.6, "r²SCAN-D4": 203.0, "ωB97M(2)": 230.0, "CCSD(T)": 230.2}, "agreement": "They agree on its sign, and span 27 kJ/mol, or 12% of ωB97M-V's.", "the_same_in_plane_waves": {"rev-vdW-DF2": 191.2, "r²SCAN+rVV10": 203.1, "optB88-vdW": 197.6, "RPBE": 193.1}, "PBE0-D3(BJ)_entropy_at_298_K_and_1_bar_J_per_mol_K": -5}, "in_PBE0-D3(BJ)": {"imaginary_wavenumber_cm⁻¹": 1396, "breaking": [{"bond": "C–H", "length_Å": 1.622, "PBE0_order": 0.32}, {"bond": "C–N", "length_Å": 1.524, "PBE0_order": 0.89}], "forming": [{"bond": "N–H", "length_Å": 1.206, "PBE0_order": 0.49}], "atoms_Å": "C 0.000 0.000 0.000; H 0.907 -0.560 -0.209; H -0.830 -0.531 0.482; N -0.057 1.234 -0.307; C -1.156 2.024 -0.025; H -2.118 1.515 0.102; H -0.700 3.269 0.910; C -1.202 3.322 -0.778; H -2.220 3.693 -0.899; H -0.677 3.358 -1.735; N -0.499 4.236 0.218; C -1.142 5.511 0.501; H -1.130 6.160 -0.379; H -0.619 6.013 1.315; H -2.175 5.330 0.798; C 0.936 4.344 -0.047; H 1.117 4.935 -0.947; H 1.426 4.820 0.802; H 1.323 3.334 -0.187"}}, "forward_rate_at_300_°C": {"log10_per_s_in_100_Pa_of_N2": {"ωB97M-V": -7.8, "PBE0-D3(BJ)": -6.2, "r²SCAN-D4": -5.6, "ωB97M(2)": -8.0, "CCSD(T)": -8.0}, "in_ωB97M-V": {"at_high_pressure": {"log10_per_s": -7.8, "Arrhenius_energy_kJ_per_mol": 235, "log10_of_the_prefactor_per_s": 13.6}, "log10_of_the_share_of_10_Pa_of_this_reactant_that_this_step_alone_would_split_at_equilibrium": 0.0}}}, {"reaction": "CH3N(CH3)CH2CH2NCH2 → CH3N(CH3)CHCH2 + CH2NH", "how": "an elimination", "products_less_the_molecule": {"enthalpy_at_298_K_kJ_per_mol": {"ωB97M-V": 54.4, "PBE0-D3(BJ)": 61.3, "r²SCAN-D4": 52.6, "ωB97M(2)": 57.9, "CCSD(T)": 55.3}, "agreement": "They agree on its sign, and span 9 kJ/mol, or 16% of ωB97M-V's.", "the_same_in_plane_waves": {"rev-vdW-DF2": 50.8, "r²SCAN+rVV10": 55.9, "optB88-vdW": 48.6, "RPBE": 19.9}, "PBE0-D3(BJ)_entropy_at_298_K_and_1_bar_J_per_mol_K": 175}, "saddle": "In 48 tries the learned potential found no saddle that joins these, which doesn't show that there is none. It has no rate."}], "these_channels_together": {"conditions": "10 Pa of the vapour in 100 Pa of N2. In ωB97M-V at 300 °C the fastest is CH3N(CH3)CH2CH2NCH2 → CH3N(CH2)CH3 + CH2NCH2, which has only a ceiling. It's for single molecules, with no oligomer counted.", "fastest_of_them_at_300_°C": "the same in every method", "log10_of_the_ceiling_on_the_forward_rate_per_s": {"100 °C": {"ωB97M-V": -19.1, "PBE0-D3(BJ)": -16.7, "r²SCAN-D4": -14.0, "ωB97M(2)": -19.5, "CCSD(T)": -19.5}, "200 °C": {"ωB97M-V": -11.2, "PBE0-D3(BJ)": -9.3, "r²SCAN-D4": -6.8, "ωB97M(2)": -12.2, "CCSD(T)": -11.8}, "300 °C": {"ωB97M-V": -5.7, "PBE0-D3(BJ)": -4.2, "r²SCAN-D4": -2.1, "ωB97M(2)": -6.7, "CCSD(T)": -6.3}, "400 °C": {"ωB97M-V": -1.9, "PBE0-D3(BJ)": -0.6, "r²SCAN-D4": 1.2, "ωB97M(2)": -2.7, "CCSD(T)": -2.3}}, "spread_across_methods_in_powers_of_ten": {"100 °C": 5.6, "200 °C": 5.4, "300 °C": 4.6, "400 °C": 3.9}, "°C_at_which_the_ceiling_on_the_forward_rate_reaches_0.01_per_s": {"ωB97M-V": 395, "PBE0-D3(BJ)": 355, "r²SCAN-D4": 300, "ωB97M(2)": 420, "CCSD(T)": 410}, "°C_at_which_CH3N(CH3)CH2CH2NCH2 → CH3N(CH2)CH3 + CH2NCH2_alone_would_split_1%_of_10_Pa_of_its_reactant_at_equilibrium": {"ωB97M-V": 535, "PBE0-D3(BJ)": 485, "r²SCAN-D4": 420, "ωB97M(2)": 565, "CCSD(T)": 550}}, "species": [{"species": "CH3N(CH3)CH2CH2NCH2", "spin_in_ωB97M-V": "singlet", "in_PBE0-D3(BJ)": {"bond_lengths_Å": {"C–H": [1.09, 1.1], "C–N": [1.26, 1.44, 1.45], "C–C": [1.52]}, "dipole_moment_D": 1.56, "highest_filled_level_eV": -6.25, "orbital_gap_eV": 5.88, "zero_point_energy_kJ_per_mol": 448.5, "entropy_at_298_K_J_per_mol_K": 377, "atoms_Å": "C 0.000 0.000 0.000; H -0.769 0.596 0.509; H 0.739 -0.502 0.622; N 0.059 -0.124 -1.249; C -0.913 0.586 -2.041; H -1.334 -0.112 -2.770; H -1.744 0.973 -1.432; C -0.241 1.717 -2.807; H -0.920 2.064 -3.606; H 0.645 1.303 -3.293; N 0.176 2.809 -1.954; C -0.926 3.655 -1.566; H -1.392 4.164 -2.429; H -0.577 4.419 -0.869; H -1.700 3.075 -1.061; C 1.235 3.584 -2.554; H 0.926 4.083 -3.490; H 1.565 4.358 -1.858; H 2.087 2.940 -2.775"}}, {"species": "CH3N(CH2)CH3", "spin_in_ωB97M-V": "doublet", "in_PBE0-D3(BJ)": {"bond_lengths_Å": {"C–H": [1.08, 1.09, 1.1], "C–N": [1.37, 1.44]}, "atoms_Å": "C 0.000 0.000 0.000; H 0.278 0.872 -0.575; H 0.413 -0.136 0.989; N -0.320 -1.135 -0.704; C -0.964 -0.959 -1.979; H -2.025 -0.686 -1.873; H -0.462 -0.167 -2.537; H -0.900 -1.882 -2.557; C -0.788 -2.267 0.051; H -0.162 -2.404 0.933; H -0.727 -3.170 -0.558; H -1.830 -2.141 0.384"}}, {"species": "CH2NCH2", "spin_in_ωB97M-V": "doublet", "in_PBE0-D3(BJ)": {"bond_lengths_Å": {"C–H": [1.08, 1.09], "C–N": [1.31]}, "atoms_Å": "C 0.000 0.000 0.000; H 0.970 0.055 0.503; H -0.132 0.522 -0.940; N -1.008 -0.677 0.498; C -0.855 -1.313 1.636; H 0.088 -1.298 2.189; H -1.691 -1.871 2.042"}}, {"species": "CH3N(CH3)CH2CH2", "spin_in_ωB97M-V": "doublet", "in_PBE0-D3(BJ)": {"bond_lengths_Å": {"C–H": [1.08, 1.09, 1.1, 1.11], "C–C": [1.48], "C–N": [1.44, 1.45]}, "atoms_Å": "C 0.000 0.000 0.000; H 0.141 -1.038 -0.272; H -1.003 0.402 0.032; C 1.141 0.778 0.526; H 0.965 1.861 0.373; H 1.207 0.646 1.618; N 2.414 0.363 -0.031; C 3.517 0.955 0.685; H 4.461 0.587 0.279; H 3.470 0.678 1.740; H 3.527 2.058 0.620; C 2.497 0.658 -1.443; H 3.431 0.264 -1.847; H 2.463 1.743 -1.649; H 1.668 0.188 -1.972"}}, {"species": "CH2N", "spin_in_ωB97M-V": "doublet", "in_PBE0-D3(BJ)": {"bond_lengths_Å": {"C–H": [1.1], "C–N": [1.24]}, "atoms_Å": "C 0.000 0.000 0.000; H -0.014 0.587 0.927; H -0.360 -1.035 0.055; N 0.405 0.485 -1.063"}}, {"species": "CH2CHNCH2", "spin_in_ωB97M-V": "singlet", "in_PBE0-D3(BJ)": {"bond_lengths_Å": {"C–H": [1.08, 1.09, 1.1], "C–C": [1.33], "C–N": [1.27, 1.39]}, "atoms_Å": "C 0.000 0.000 0.000; H -0.726 -0.466 -0.652; H -0.049 -0.203 1.062; C 0.936 0.808 -0.485; H 0.997 1.022 -1.555; N 1.873 1.411 0.350; C 2.735 2.168 -0.186; H 3.480 2.653 0.440; H 2.770 2.363 -1.265"}}, {"species": "HN(CH3)2", "spin_in_ωB97M-V": "singlet", "in_PBE0-D3(BJ)": {"bond_lengths_Å": {"C–H": [1.09, 1.1], "C–N": [1.45], "N–H": [1.01]}, "atoms_Å": "C 0.000 0.000 0.000; H -0.868 -0.658 0.091; H -0.229 0.743 -0.765; H 0.844 -0.614 -0.354; N 0.241 0.653 1.266; H 0.952 1.363 1.157; C 0.626 -0.271 2.308; H 1.496 -0.897 2.051; H -0.209 -0.944 2.522; H 0.853 0.274 3.225"}}, {"species": "CH3N(CH3)CHCH2", "spin_in_ωB97M-V": "singlet", "in_PBE0-D3(BJ)": {"bond_lengths_Å": {"C–H": [1.08, 1.09, 1.1], "C–C": [1.34], "C–N": [1.37, 1.44]}, "atoms_Å": "C 0.000 0.000 0.000; H -0.305 0.300 0.993; H 0.945 -0.514 -0.099; C -0.746 0.217 -1.088; H -0.373 -0.089 -2.061; N -2.002 0.771 -1.144; C -2.552 1.302 0.071; H -3.590 1.592 -0.099; H -2.532 0.541 0.852; H -1.999 2.181 0.436; C -2.360 1.474 -2.350; H -1.958 2.497 -2.382; H -3.447 1.532 -2.437; H -1.978 0.932 -3.216"}}, {"species": "CH2NH", "spin_in_ωB97M-V": "singlet", "in_PBE0-D3(BJ)": {"bond_lengths_Å": {"C–H": [1.09], "C–N": [1.26], "N–H": [1.02]}, "atoms_Å": "C 0.000 0.000 0.000; H 0.101 -1.061 0.230; H -1.002 0.346 -0.276; N 1.021 0.737 0.068; H 0.791 1.702 -0.169"}}], "relaxed_again_in_plane_waves": {"method": "From the same search, relaxed in rev-vdW-DF2 with the spin held, and with vibrations by finite differences. Its entropy is harmonic, at 1 bar, with softer modes raised to 50 cm⁻¹.", "species": [{"species": "CH3N(CH3)CH2CH2NCH2", "in_rev-vdW-DF2": {"spin": "singlet", "entropy_at_298_K_J_per_mol_K": 381, "wavenumbers_cm⁻¹_(imaginary_as_negative)": "38 69 126 239 241 276 332 401 421 457 488 708 786 836 950 1009 1012 1032 1036 1045 1083 1133 1148 1202 1224 1262 1278 1317 1347 1391 1411 1429 1432 1437 1446 1447 1450 1458 1676 2800 2802 2816 2867 2885 2966 2970 2976 2982 3018 3020 3036"}}]}, "notes_on_the_results": {"doubts": ["The total lacks CH3N(CH3)CH2CH2NCH2 → CH3N(CH3)CHCH2 + CH2NH, which has no rate but may be faster."]}, "run_times": ["search over shapes, conformers and spins, with the learned potential OrbMol-v2, 9 runs (4 to 19 atoms): 12 to 59 s each on 4 vCPUs (AMD EPYC, Intel Xeon).", "rev-vdW-DF2 relaxations and vibrations in plane waves, in the DFT code (19 atoms): 1,262 s on 8 vCPUs (AMD EPYC).", "single points in four functionals in plane waves, in the DFT code, 10 runs (4 to 19 atoms): 61 to 205 s each on 8 vCPUs (AMD EPYC).", "PBE0-D3(BJ) relaxations and vibrations, in the DFT code (19 atoms): 72 s on 8 vCPUs (AMD EPYC).", "single points in four functionals, with PBE0's charges and bond orders, in the DFT code, 2 runs (19 atoms): 47 to 90 s each on 8 vCPUs (AMD EPYC).", "survey of the ways to fall apart, with the learned potential OrbMol-v2 (19 atoms): 42 s on 4 vCPUs (AMD EPYC).", "CCSD(T) in a triple-zeta basis, and MP2 in a quadruple-zeta one, in the DFT code, 4 runs (14 to 19 atoms): 32 to 209 s each on 16 vCPUs (AMD EPYC).", "PBE0-D3(BJ) relaxations and vibrations, in the DFT code, 8 runs (4 to 15 atoms): 13 to 95 s each on 4 vCPUs (AMD EPYC).", "single points in four functionals, with PBE0's charges and bond orders, in the DFT code, 8 runs (4 to 15 atoms): 11 to 96 s each on 4 vCPUs (AMD EPYC).", "CCSD(T) in a triple-zeta basis, and MP2 in a quadruple-zeta one, in the DFT code, 3 runs (9 to 12 atoms): 8 to 90 s each on 8 vCPUs (AMD EPYC).", "CCSD(T) in a triple-zeta basis, and MP2 in a quadruple-zeta one, in the DFT code, 3 runs (4 to 7 atoms): 7 to 31 s each on 4 vCPUs (AMD EPYC).", "search for a saddle point, with the learned potential OrbMol-v2, 2 runs (19 atoms): 340 to 739 s each on 4 vCPUs (AMD EPYC).", "PBE0-D3(BJ) saddle search and vibrations, in the DFT code (19 atoms): 89 s on 8 vCPUs (AMD EPYC).", "single points in four functionals in plane waves, in the DFT code, in which at least one calculation stopped for want of memory (19 atoms): 101 s on 8 vCPUs (AMD EPYC).", "single points in four functionals in plane waves, in the DFT code (19 atoms): 180 s on 16 vCPUs (AMD EPYC)."]}